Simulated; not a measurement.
{"formula": "BaZn(BO3)F", "space_group": "P-6", "property": "Pockels effect", "method": {"name": "r²SCAN perturbation theory for χ⁽²⁾, the Raman tensors, the Born charges and the vibrations at Γ, in a clamped cell at 0 K and at low optical frequency", "program": "The DFT code, with our own scripts for combining those by Veithen, Gonze and Ghosez's formula", "known_error": "In our tests on ten bulk crystals with gaps over 1.5 eV in r²SCAN, a main entry was typically 16% from the measured one and 0.6 to 1.3 times it, but three or four times off against films of AlN and GaN, and other entries were rougher."}, "notes": ["r is in Voigt's notation, with x along a and z along c. Symmetry gives the entries that aren't listed, and all change sign in the inverted crystal.", "Each largest value is over all polarisations of the light and directions of the field. The field's sense, which isn't given, is the one that makes r positive, and its parts' signs follow that.", "A field E changes the refractive index n by −n³rE/2.", "r²SCAN can make the gap of an oxide of Zn far too narrow and the electrons' response too large, as in our tests it made ZnO's d₃₃ three times what Zu et al. (arXiv:2304.14532) measured.", "The remaining notes are on the crystal's structure and ground state.", "The gap in r²SCAN is typically 20 to 30% too narrow, by our tests."], "structure": {"cell": {"a": 5.062, "c": 4.294}, "sites": [["Ba", "1a", 0, 0, 0], ["Zn", "1d", "1/3", "2/3", 0.5], ["B", "1f", "2/3", "1/3", 0.5], ["O", "3k", 0.3837, 0.074, 0.5], ["F", "1c", "1/3", "2/3", 0]], "relaxed_in": "r²SCAN", "starting_structure": "a measured one from the Crystallography Open Database"}, "values": {"largest_r_pm_per_V": 1.97, "largest_n3r_pm_per_V": 10.0, "largest_n3r_over_the_permittivity_along_the_field_pm_per_V": 1.13, "of_the_largest_r": {"light_polarised": "along a", "field": "at θ = 90° from z and φ = −32° from x", "electrons_part_pm_per_V": 0.91, "ions_part_pm_per_V": 1.06, "clamped_permittivity_along_the_field": 8.86, "vibrations_that_give_most": [{"frequency_cm-1": 119, "part_pm_per_V": 0.82, "kinetic_energy": "50% on Ba, 22% on Zn, 14% on F and 12% on O"}, {"frequency_cm-1": 170, "part_pm_per_V": 0.37, "kinetic_energy": "79% on F and 12% on Zn"}]}, "r_pm_per_V": {"r11": -1.68, "r22": -1.04}, "electrons_parts_pm_per_V": {"r11": -0.84, "r22": -0.38}, "ions_parts_pm_per_V": {"r11": -0.84, "r22": -0.66}, "refractive_indices_for_light_polarised": {"across c": 1.718, "along c": 1.673}}, "ground_state": {"method": "r²SCAN", "program": "dft", "energy_above_hull_meV_per_atom": 8, "magnetic_order": "none"}, "notes_on_the_results": {"notes": ["The electrons' response keeps r²SCAN's own gap, which is about 4.2 eV on its k-mesh, though a mesh can miss the band edges. The cell is clamped, as above its acoustic resonances, so the part that a piezoelectric strain adds is left out.", "The product n³r is largest for about the same light and field as r.", "The ratio of n³r to the clamped permittivity along the field is largest for about the same light and field as r."]}, "run_times": {"this_property": ["r²SCAN DFPT Raman tensors and χ⁽²⁾ with their ground state (7 atoms, 36 k-points, 5×5×5 k-mesh for the density and further k-points of its own for the field's response): 24 s on 16 vCPUs (AMD EPYC).", "r²SCAN DFPT Γ-point phonons, permittivity and Born charges with their ground state (7 atoms, 150 k-points, further k-points of its own for the field's response): 10 s on 16 vCPUs (AMD EPYC).", "Together these used 9.1 vCPU-minutes."]}}